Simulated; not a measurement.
{"formula": "Ga2CrMoO6", "space_group": "C2/c", "property": "relaxed structure and formation energy", "method": {"name": "r²SCAN+U (U = 1 eV on Cr and 2.7 eV on Mo)", "program": "our DFT code", "known_error": "On oxides and halides with a U in our tests, it missed measured formation enthalpies by 0.03 eV per atom and volumes by 1% on average. Its competing phases and elements may have used any of our builds. Put on one zero, their energies agreed within 0.13 meV per atom in nine of ten, but about one magnetic run in fifty ended in another state."}, "notes": ["A learned potential took the relaxation's first steps, and DFT finished it. No distortion of lower symmetry was looked for, except any that an order of spins or orbitals brings, so the crystal may be unstable against one.", "The hull is built from a list of measured and predicted phases of these elements, in the same method. Most of those were relaxed by a learned potential and then loosely by DFT, which in a few left the potential's cell as it was.", "The energies of the metals with a U, and of O₂, F₂ and Cl₂, each have a shift that is fitted to measured formation enthalpies.", "A label such as O1 counts that element's sites, in the structure's order.", "Our list of phases has no other structure of this formula, so none was compared.", "In r²SCAN+U, our DFT code puts Mo₂O₃, of which our lists have no measured sample, 0.2 eV per Mo below a mixture of Mo and MoO₂, with the metal at its fitted energy. VASP, whose U acts on other orbitals, puts it 0.1 eV above. So the energy of a reaction in which trivalent Mo changes its valence is unsure by a few tenths of an eV per Mo, which can bear on the energy above the hull. The U also works against Mo–Mo bonds, and removes the pairs of MoO₂'s measured structure.", "Its gap is called direct or indirect in the zone of the magnetic cell, which is twice as large as the crystal's primitive cell and folds its bands.", "The gap in r²SCAN+U may be too narrow, but a U on Mo or W can also open a gap in a crystal that is really a metal.", "r²SCAN+U can choose the wrong magnetic order, or give one to a crystal that really has none."], "values": {"formation_energy_eV_per_atom": -2.161, "energy_above_hull_meV_per_atom": 7, "band_gap_eV": 2.53, "gap_is_direct": false, "least_direct_gap_eV": 2.61, "density_g_per_cm3": 5.65, "volume_Å3_per_atom": 11.26, "magnetic_order": "antiferromagnetic", "kind_of_order_is_decided_in_this_method": true, "net_moment_μB_per_formula_unit": 0.0, "dimensions_of_bonding": 3, "is_polar": false, "nearest_neighbours_Å": {"Ga–O": 1.82, "Cr–O": 1.95, "Mo–O": 2.12}, "neighbours": {"Ga": "4 O (1 at 1.82, 2 at 1.84 and 1 at 1.88 Å) [GaO₄ tetrahedron, angles 105 to 117°]", "Cr": "6 O (2 at 1.95, 2 at 2.03 and 2 at 2.08 Å) [CrO₆ octahedron, angles 82 to 96°]", "Mo": "6 O (2 at 2.12, 2 at 2.13 and 2 at 2.15 Å) [MoO₆ octahedron, angles 79 to 98°]", "O1": "1 Ga at 1.88 Å, 2 Cr at 2.03 and 2.08 Å and 1 Mo at 2.15 Å", "O2": "1 Ga at 1.82 Å, 1 Cr at 1.95 Å and 1 Mo at 2.12 Å", "O3": "2 Ga at 1.84 Å (117° apart) and 1 Mo at 2.13 Å"}, "shortest_distances_of_other_pairs_Å": {"Cr–Mo": 3.08, "Cr–Cr": 3.11, "Ga–Ga": 3.13, "Ga–Cr": 3.36, "Ga–Mo": 3.42}, "lowest_mixture_of_other_formulas": [{"formula": "GaMoO3", "space_group": "C2/m", "share_of_atoms": 0.5, "formation_energy_eV_per_atom": -2.059, "structure_is_from": "our own calculations"}, {"formula": "Cr2O3", "space_group": "R-3c", "share_of_atoms": 0.25, "formation_energy_eV_per_atom": -2.375, "structure_is_from": "the Materials Project"}, {"formula": "Ga2O3", "space_group": "C2/m", "share_of_atoms": 0.25, "formation_energy_eV_per_atom": -2.176, "structure_is_from": "the Materials Project"}], "energy_above_that_mixture_meV_per_atom": 7}, "structure": {"cell": {"a": 9.673, "b": 8.916, "c": 5.314, "beta": 100.68}, "sites": [["Ga", "8f", 0.1916, 0.0929, 0.3077], ["Cr", "4e", 0, 0.4093, 0.25], ["Mo", "4e", 0, 0.7653, 0.25], ["O", "8f", 0.1107, 0.4183, 0.6134], ["O", "8f", 0.1153, 0.2564, 0.1286], ["O", "8f", 0.1338, 0.0755, 0.6168]], "relaxed_in": "r²SCAN+U (U = 1 eV on Cr and 2.7 eV on Mo)", "before_relaxation": {"source": "a calculated one from the Alexandria database", "space_group": "C2/c", "cell": {"a": 9.785, "b": 9.073, "c": 5.42, "beta": 100.9}, "sites": [["Ga", "8f", 0.1922, 0.0938, 0.3068], ["Cr", "4e", 0, 0.41, 0.25], ["Mo", "4e", 0, 0.7703, 0.25], ["O", "8f", 0.1091, 0.4152, 0.6152], ["O", "8f", 0.1147, 0.2557, 0.1273], ["O", "8f", 0.136, 0.0735, 0.6145]]}}, "notes_on_the_results": {"notes": ["Through its 4 O, Ga shares corners with 2 Ga (Ga–O–Ga 117°), 3 Cr and 4 Mo. Through its 6 O, Cr shares edges with 2 Cr and 3 Mo, and corners with 6 Ga. Through its 6 O, Mo shares edges with 3 Cr, and corners with 8 Ga.", "The formation energy is relative to α-Ga, Cr's fitted energy, Mo's fitted energy and O₂'s fitted energy.", "Occupations of the d shells' natural orbitals, out of 1 for each spin, with U = 1 eV on Cr and 2.7 eV on Mo: Cr, majority 0.98 × 3, 0.30, 0.29 and minority 0.24, 0.22, 0.10, 0.08, 0.07; Mo, majority 0.99, 0.98 × 2, 0.29, 0.27 and minority 0.25, 0.24, 0.10, 0.09 × 2."]}, "run_times": {"relaxation_and_ground_state": ["The learned potential PET-OMat, first guess at the structure, which DFT may not use (20 atoms): 8 s on 4 vCPUs (AMD EPYC).", "Our DFT code, r²SCAN+U single point, 9 runs (20 atoms, 48 k-points): from 12 s to 27 s (both of those: spin-polarised, light settings) on 4 vCPUs (AMD EPYC), summing to 3.0 min.", "Our DFT code, r²SCAN+U single point, 22 runs (spin-polarised): from 9 s (40 atoms, 24 k-points, light settings) to 71 s (40 atoms, 112 k-points) on 16 vCPUs (AMD EPYC), summing to 6.8 min.", "Our DFT code, r²SCAN+U relaxation, 4 runs (spin-polarised, 6 steps): from 16 s (20 atoms, 48 k-points) to 37 s (40 atoms, 24 k-points) on 16 vCPUs, summing to 1.7 min.", "Our DFT code, r²SCAN+U single point with band energies, 3 runs (40 atoms, 112 k-points, spin-polarised): from 80 s (bands at 17 k-points) to 2.2 min (bands at 70 k-points) on 16 vCPUs (AMD EPYC), summing to 5.0 min.", "Together these used 3.8 vCPU-hours."]}}